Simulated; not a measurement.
{"formula": "Ba2PdGa7", "space_group": "P-4m2", "property": "electric field gradients and quadrupole couplings", "method": {"name": "r²SCAN", "program": "our DFT code", "known_error": "In our tests on 74 crystals, 83 quadrupole couplings of various elements lay typically 10% from the measured ones, and within 25% four times in five, though small ones can be far off."}, "notes": ["The gradients are for atoms at rest. Vzz is the tensor's principal value of largest size. A coupling is the size of eQVzz/h, for the isotope's tabulated quadrupole moment Q (Stone, IAEA, INDC(NDS)-0833, 2021). A site's number counts its element's sites in the structure's order.", "The gradient at Pd is what is left of large parts that cancel. In our repeats of gradients over 0.3 × 10²¹ V/m² that passed our other checks, our DFT code's and VASP's sizes differed by over a quarter at 3 of 36 sites of Pd and 12 of 55 of Pt."], "caution": "Some of these results are doubtful; see the notes after them.", "values": {"sites": {"Ba": {"Vzz_1e21_V_per_m2": 1.74, "asymmetry": 0.9, "isotope": "137Ba", "quadrupole_coupling_size_MHz": 9.94, "highest_NQR_line_MHz": 5.6}, "Pd": {"Vzz_1e21_V_per_m2": 3.79, "asymmetry": 0.0, "isotope": "105Pd", "quadrupole_coupling_size_MHz": 60.5, "highest_NQR_line_MHz": 18.2}, "Ga1": {"Vzz_1e21_V_per_m2": -4.56, "asymmetry": 0.0, "Vzz_axis": "along c", "isotope": "69Ga", "quadrupole_coupling_size_MHz": 18.8, "highest_NQR_line_MHz": 9.42}, "Ga2": {"Vzz_1e21_V_per_m2": -6.43, "asymmetry": 0.0, "Vzz_axis": "along c", "isotope": "69Ga", "quadrupole_coupling_size_MHz": 26.6, "highest_NQR_line_MHz": 13.3}, "Ga3": {"Vzz_1e21_V_per_m2": -5.5, "asymmetry": 0.0, "Vzz_axis": "along c", "isotope": "69Ga", "quadrupole_coupling_size_MHz": 22.7, "highest_NQR_line_MHz": 11.4}, "Ga4": {"Vzz_1e21_V_per_m2": -0.34, "asymmetry": 0.68, "Vzz_axis": "at right angles to c", "isotope": "69Ga", "quadrupole_coupling_size_MHz": 1.41, "highest_NQR_line_MHz": 0.756}, "Ga5": {"Vzz_1e21_V_per_m2": 1.24, "asymmetry": 0.78, "Vzz_axis": "along c (towards a neighbouring Ga)", "isotope": "69Ga", "quadrupole_coupling_size_MHz": 5.14, "highest_NQR_line_MHz": 2.82}}}, "structure": {"cell": {"a": 4.538, "c": 10.712}, "sites": [["Ba", "2g", 0, 0.5, 0.2484], ["Pd", "1a", 0, 0, 0], ["Ga", "1b", 0.5, 0.5, 0], ["Ga", "1c", 0.5, 0.5, 0.5], ["Ga", "1d", 0, 0, 0.5], ["Ga", "2g", 0, 0.5, 0.6315], ["Ga", "2g", 0, 0.5, 0.882]], "relaxed_in": "r²SCAN", "starting_structure": "a calculated one from the Alexandria database"}, "ground_state": {"method": "r²SCAN", "program": "our DFT code", "energy_above_hull_meV_per_atom": 22, "magnetic_order": "none"}, "notes_on_the_results": {"notes": ["At Ga4, a coarser mesh of k-points changes the gradient by 9%.", "At Ga5, a coarser mesh of k-points changes the gradient by 10%.", "By Löwdin's projections, Ga1's p orbital along the axis of Vzz holds 0.76 electrons, and the two across it 0.69 each on average; Ga2's p orbital along the axis of Vzz holds 0.75 electrons, and the two across it 0.60 each on average; Ga3's p orbital along the axis of Vzz holds 0.73 electrons, and the two across it 0.60 each on average. These counts move charge from anions to cations, so they compare only between sites with like neighbours, and to about 0.03 electron. In our tests an imbalance of under 0.2 electron followed the gradient poorly.", "At Ba and Pd, a coarser mesh of k-points may change the gradient by up to a quarter, or by 0.04 × 10²¹ V/m² where it is small.", "Where the asymmetry is near 1, Vzz's sign and axis say little."]}, "run_times": {"this_property": ["Our DFT code, r²SCAN single point with electric field gradients (10 atoms, 1,800 k-points): 27 s on 16 vCPUs (AMD EPYC).", "Our DFT code, r²SCAN single point with electric field gradients (10 atoms, 784 k-points): 49 s on 4 vCPUs (AMD EPYC).", "Our DFT code, r²SCAN single point (10 atoms, 384 k-points): 42 s on 4 vCPUs (AMD EPYC).", "Together these used 13 vCPU-minutes."]}}